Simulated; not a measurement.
{"formula": "MgBeB14", "space_group": "Imma", "property": "effective masses", "method": {"name": "r²SCAN without spin–orbit coupling or phonons, as the bare bands' conductivity masses, averaged over each edge's carriers at 300 K", "program": "The DFT code and BoltzTraP2 26.3.1", "known_error": "In our tests against HSE06 with spin–orbit coupling, r²SCAN's mean masses were 8% off for the electrons of 12 semiconductors and 13% off for the holes of nine, which were mostly too light."}, "notes": ["A carrier's mass is the harmonic mean over directions.", "The distance to the next band is the least at one k-point, among the states within 0.1 eV of the edge.", "Coordinates of k are in the reciprocal axes of the conventional cell.", "The remaining notes are on the crystal's structure and ground state.", "The gap in r²SCAN is typically 20 to 30% too narrow, by our tests."], "structure": {"cell": {"a": 5.766, "b": 10.166, "c": 8.097}, "sites": [["Mg", "4e", 0, 0.25, 0.6353], ["Be", "4c", 0.25, 0.25, 0.25], ["B", "8h", 0, 0.0882, 0.1718], ["B", "8h", 0, 0.156, 0.3708], ["B", "8h", 0, 0.1665, 0.9722], ["B", "16j", 0.1599, 0.0632, 0.8381], ["B", "16j", 0.2476, 0.0812, 0.4532]], "relaxed_in": "r²SCAN", "starting_structure": "a calculated one from the Alexandria database"}, "values": {"electron_mass_mₑ": 0.52, "electron_masses_by_direction_mₑ": {"along a": 0.33, "along b": 0.41, "along c": 2.7}, "electron_density_of_states_mass_mₑ": 1.4, "effective_density_of_conduction_states_at_300_K_per_cm3": 4e+19, "conduction_bottom_at": "near k = (0.31, 0, 0.03)", "distance_to_the_next_conduction_band_eV": 1.32, "hole_mass_mₑ": 0.84, "hole_masses_by_direction_mₑ": {"along b": 0.51, "along a": 0.93, "along c": 1.8}, "hole_density_of_states_mass_mₑ": 2.1, "effective_density_of_valence_states_at_300_K_per_cm3": 7.6e+19, "valence_top_at": "near k = (0, 0, 0.53)", "distance_to_the_next_valence_band_eV": 0.02}, "ground_state": {"method": "r²SCAN", "program": "dft", "energy_above_hull_meV_per_atom": 0, "magnetic_order": "none"}, "run_times": {"this_property": ["r²SCAN single point with band energies, 6 runs (32 atoms, 45 k-points): from 10 s (bands at 48 k-points) to 24 s (bands at 245 k-points) on 16 vCPUs (Intel Xeon), summing to 94 s.", "r²SCAN single point with band energies (32 atoms, 45 k-points, bands at 1 k-point): 8 s on 4 vCPUs (Intel Xeon).", "BoltzTraP2, band interpolation and Boltzmann transport (32 atoms, 3 bands, 631 irreducible k-points): 25 s on 4 vCPUs (AMD EPYC).", "Together these used 27 vCPU-minutes."]}}